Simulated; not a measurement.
{"formula": "W3MoSe8", "space_group": "P-6m2", "property": "Raman spectrum", "method": {"name": "harmonic modes at Γ, from force constants by displacements in r²SCAN+rVV10, and Born charges and Raman tensors by perturbation theory in r²SCAN, with Placzek's formula for a powder's areas at 532 nm and 300 K, off resonance", "program": "The DFT code, with our own scripts for the modes, their symmetries and their areas", "known_error": "In our tests on 40 insulators, half of 110 measured Raman lines were met within 1.4%, and nine in ten within 7%; the line of largest area was the one that is measured strongest in 8 of 10 crystals (whose spectra we took from memory), and no efficiency was set against a measured one."}, "notes": ["Strongest means of largest area. Widths aren't calculated, and a narrow line may stand taller.", "Only a few kinds of bond are examined in naming a mode's motion, so it may also stretch others.", "Polar modes are given at their transverse frequencies, with only the Raman area that is scattered within about 15 cm⁻¹ of those. Their longitudinal and oblique waves scatter at other frequencies, and are left out of the lines, the total and the shares.", "The values leave out spin–orbit coupling."], "caution": "Some of these results are doubtful; see the notes after them.", "values": {"lines_allowed_by_symmetry": 16, "strongest_line_cm-1": 254, "strongest_line_percent_of_area": 60, "strongest_line_efficiency_1e-9_per_cm_per_sr": 2500, "total_efficiency_1e-9_per_cm_per_sr": 4200, "lines": [{"frequency_cm-1": 15, "symmetry": "E″", "area_percent_of_strongest": null, "kinetic_energy_and_motion": "W 54%, Se 46%"}, {"frequency_cm-1": 16, "symmetry": "E′", "area_percent_of_strongest": null, "kinetic_energy_and_motion": "Se 53%, W 32%, Mo 15%"}, {"frequency_cm-1": 23, "symmetry": "E′", "area_percent_of_strongest": null, "kinetic_energy_and_motion": "Se 52%, W 33%"}, {"frequency_cm-1": 26, "symmetry": "A1′", "area_percent_of_strongest": null, "kinetic_energy_and_motion": "W 54%, Se 46%"}, {"frequency_cm-1": 169, "symmetry": "E″", "area_percent_of_strongest": "<1", "kinetic_energy_and_motion": "Se 100%"}, {"frequency_cm-1": 175, "symmetry": "E″", "area_percent_of_strongest": "<1", "kinetic_energy_and_motion": "Se 100%"}, {"frequency_cm-1": 175, "symmetry": "E′", "area_percent_of_strongest": "<1", "kinetic_energy_and_motion": "Se 100%"}, {"frequency_cm-1": 176, "symmetry": "E″", "area_percent_of_strongest": "<1", "kinetic_energy_and_motion": "Se 100%"}, {"frequency_cm-1": 245, "symmetry": "A1′", "area_percent_of_strongest": 20, "kinetic_energy_and_motion": "Se 100%; stretches Mo–Se"}, {"frequency_cm-1": 248, "symmetry": "E′", "area_percent_of_strongest": 24, "kinetic_energy_and_motion": "Se 54%, W 46%; stretches W–Se"}, {"frequency_cm-1": 248, "symmetry": "E″", "area_percent_of_strongest": "<1", "kinetic_energy_and_motion": "Se 54%, W 46%; stretches W–Se"}, {"frequency_cm-1": 248, "symmetry": "E′", "area_percent_of_strongest": 8, "kinetic_energy_and_motion": "Se 54%, W 46%; stretches W–Se"}, {"frequency_cm-1": 251, "symmetry": "A1′", "area_percent_of_strongest": 4, "kinetic_energy_and_motion": "Se 100%; stretches W–Se"}, {"frequency_cm-1": 254, "symmetry": "A1′", "area_percent_of_strongest": 100, "kinetic_energy_and_motion": "Se 100%; stretches W–Se"}, {"frequency_cm-1": 287, "symmetry": "E′", "area_percent_of_strongest": 10, "kinetic_energy_and_motion": "Mo 62%, Se 38%; stretches Mo–Se"}, {"frequency_cm-1": 309, "symmetry": "A1′", "area_percent_of_strongest": "<1", "kinetic_energy_and_motion": "Se 54%, W 46%; stretches W–Se"}], "optical_modes_by_where_symmetry_allows_them": {"Raman": "5A1′ + 5E″", "infrared": "6A2″", "Raman and infrared": "6E′"}, "mean_electronic_permittivity": 12.0}, "structure": {"cell": {"a": 3.301, "c": 26.27}, "sites": [["W", "1a", 0, 0, 0], ["W", "2h", "1/3", "2/3", 0.2502], ["Mo", "1b", 0, 0, 0.5], ["Se", "2g", 0, 0, 0.1868], ["Se", "2g", 0, 0, 0.3136], ["Se", "2h", "1/3", "2/3", 0.0634], ["Se", "2h", "1/3", "2/3", 0.4369]], "relaxed_in": "r²SCAN+rVV10", "starting_structure": "a calculated one from the Alexandria database"}, "ground_state": {"method": "r²SCAN+rVV10", "program": "dft", "energy_above_hull_meV_per_atom": 1, "magnetic_order": "none"}, "notes_on_the_results": {"notes": ["Its lines under 50 cm⁻¹ aren't counted among the strongest, in the shares or in the efficiencies. They lie close to the laser's own line, and their areas go nearly as the inverse square of an unsure frequency. As calculated, and in percent of the strongest line above 50 cm⁻¹, those areas are under 1 at 15, under 1 at 16, 14 at 23 and under 1 at 26 cm⁻¹.", "In the vibration at 254 cm⁻¹, with the largest move of an atom taken as 0.1 Å, the first-order changes of length include +0.05 to +0.07 Å for W–Se (2.53 Å long).", "For the three strongest lines above 50 cm⁻¹, the sites with at least 15% of the kinetic energy are: Se3 (46%), Se2 (26%) and Se1 (26%) in the A1′ line at 254 cm⁻¹; W2 (43%), Se1 (25%) and Se2 (25%) in the E′ line at 248 cm⁻¹; Se4 (96%) in the A1′ line at 245 cm⁻¹. An element's sites are numbered in the structure's order.", "With a least direct gap of only 1.32 eV in r²SCAN+rVV10, the Raman strengths are rough, and in our test a gap of 1.2 eV gave ZnO the wrong strongest line. They grow fast as a gap narrows, so any error in the gap shows in them, and a laser of 2.33 eV that is near the real gap, or above it, gives other strengths, by resonance.", "The lowest frequency is too near zero to tell whether the crystal would distort, since for such a vibration a real one under 20 cm⁻¹ can't be told from an imaginary one.", "In its harmonic spectrum, by frozen waves, a mode at Γ or on the zone's boundary is too soft, beside the calculation's noise, to be sure of its frequency or that it's real.", "The remaining notes are on the crystal's structure and ground state.", "The crystal's relaxation began in space group P3m1 with 12 atoms in the primitive cell, and ended within 0.03 Å of the higher symmetry of space group P-6m2.", "At its size, the gap in r²SCAN+rVV10 is typically 20 to 40% too narrow, by our tests, and can be under half the real one."]}, "run_times": {"this_property": ["r²SCAN+rVV10 finite-difference Γ-point phonons with their ground state (12 atoms, 200 k-points): 2.4 min on 16 vCPUs (AMD EPYC).", "r²SCAN DFPT permittivity and Born charges with their ground state (12 atoms, 200 k-points, further k-points of its own for the field's response): 64 s on 16 vCPUs (AMD EPYC).", "r²SCAN DFPT Raman tensors and χ⁽²⁾ with their ground state (12 atoms, 49 k-points, 392-point k-mesh for the density and further k-points of its own for the field's response): 5.4 min on 16 vCPUs (AMD EPYC).", "Together these used 2.4 vCPU-hours."]}}